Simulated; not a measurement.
{"formula": "V3O4F2", "space_group": "P-1", "property": "relaxed structure and formation energy", "method": {"name": "r²SCAN+U (U = 1 eV on V)", "program": "dft", "known_error": "On oxides and halides with a U in our tests, it missed measured formation enthalpies by 0.03 eV per atom and volumes by 1% on average. Its competing phases and elements may have used any of our builds. Put on one zero, their energies agreed within 0.13 meV per atom in nine of ten, but about one magnetic run in fifty ended in another state."}, "notes": ["A learned potential took the relaxation's first steps, and DFT finished it. No distortion of lower symmetry was looked for, except any that an order of spins or orbitals brings, so the crystal may be unstable against one.", "The hull is built from a list of measured and predicted phases of these elements, in the same method. Most of those were relaxed by a learned potential and then loosely by DFT, which in a few left the potential's cell as it was.", "The energies of the metals with a U, and of O₂, F₂ and Cl₂, each have a shift that is fitted to measured formation enthalpies.", "In our tests on fluorides of Cr and Co, the method favoured the metal's higher valence by about 0.2 eV per metal atom, which bears on the energy above the hull.", "A label such as V1 counts that element's sites, in the structure's order.", "The formation energy is relative to V's fitted energy, O₂'s fitted energy and F₂'s fitted energy.", "r²SCAN+U can choose the wrong magnetic order, or give one to a crystal that really has none."], "caution": "Some of these results are doubtful; see the notes after them.", "structure": {"cell": {"a": 5.475, "b": 5.493, "c": 7.148, "alpha": 72.97, "beta": 72.11, "gamma": 72.35}, "sites": [["V", "1a", 0, 0, 0], ["V", "1b", 0, 0, 0.5], ["V", "2i", 0.2945, 0.3699, 0.1518], ["V", "2i", 0.3528, 0.3527, 0.6689], ["O", "2i", 0.0223, 0.6436, 0.1752], ["O", "2i", 0.1085, 0.1094, 0.1955], ["O", "2i", 0.3064, 0.7074, 0.5005], ["O", "2i", 0.4337, 0.439, 0.8747], ["F", "2i", 0.2332, 0.2465, 0.4601], ["F", "2i", 0.3778, 0.9584, 0.8249]], "relaxed_in": "r²SCAN+U (U = 1 eV on V)", "before_relaxation": {"source": "a calculated one from the Materials Project", "space_group": "P-1", "cell": {"a": 5.583, "b": 5.591, "c": 7.304, "alpha": 72.89, "beta": 72.08, "gamma": 72.54}, "sites": [["V", "1a", 0, 0, 0], ["V", "1b", 0, 0, 0.5], ["V", "2i", 0.2971, 0.3678, 0.1484], ["V", "2i", 0.349, 0.3553, 0.6661], ["O", "2i", 0.0243, 0.6392, 0.1709], ["O", "2i", 0.1075, 0.1095, 0.1948], ["O", "2i", 0.304, 0.7069, 0.4976], ["O", "2i", 0.4355, 0.4441, 0.8741], ["F", "2i", 0.2378, 0.2439, 0.4564], ["F", "2i", 0.3779, 0.9637, 0.8276]]}}, "values": {"formation_energy_eV_per_atom": -2.717, "energy_above_hull_meV_per_atom": 12, "band_gap_eV": 0.0, "states_at_fermi_level_per_eV_per_atom": 0.03, "unenhanced_sommerfeld_coefficient_mJ_per_K2_per_mol_of_atoms": 0.07, "density_g_per_cm3": 4.45, "volume_Å3_per_atom": 10.57, "magnetic_order": "ferromagnetic", "kind_of_order_is_decided_in_this_method": true, "net_moment_μB_per_formula_unit": 5.0, "dimensions_of_bonding": 3, "is_polar": false, "nearest_neighbours_Å": {"V–O": 1.77, "V–F": 2.04}, "neighbours": {"V1 and V2": "4 O at 1.94 to 2.03 Å and 2 F at 2.04 to 2.05 Å [VO₄F₂ octahedron, angles 78 to 102°]", "V3": "4 O at 1.77 to 2.00 Å and 2 F at 2.06 and 2.13 Å [VO₄F₂ octahedron, uneven bonds, angles 78 to 104°]", "V4": "4 O (2 at 1.88, 1 at 1.96 and 1 at 2.01 Å) and 2 F at 2.08 and 2.11 Å [VO₄F₂ octahedron, angles 78 to 100°]", "O1, O3 and O4": "3 V at 1.77 to 2.01 Å", "O2": "3 V (1 at 1.90, 1 at 1.97 and 1 at 2.03 Å)", "F1": "3 V (1 at 2.04, 1 at 2.06 and 1 at 2.08 Å)", "F2": "3 V (1 at 2.05, 1 at 2.11 and 1 at 2.13 Å)"}, "shortest_distances_of_other_pairs_Å": {"V–V": 2.82}, "lowest_mixture_of_other_formulas": [{"formula": "V2O3F", "space_group": "Imma", "share_of_atoms": 0.667, "formation_energy_eV_per_atom": -2.67, "structure_is_from": "the Materials Project"}, {"formula": "VOF", "space_group": "Pmn2_1", "share_of_atoms": 0.333, "formation_energy_eV_per_atom": -2.847, "structure_is_from": "our own calculations"}], "energy_above_that_mixture_meV_per_atom": 12}, "notes_on_the_results": {"notes": ["The states at the Fermi level are averaged over about 0.1 eV. Its bands overlap so little that this average may be what gives it most of them, so they and the Sommerfeld coefficient are only rough.", "Through its 4 O and 2 F, each V shares edges with 2 V, and corners with 8 V (V–O/F–V 126 to 134°).", "Another structure of this formula, one from the Materials Project in space group Pmn2_1, lies 11 meV per atom below the crystal. That structure has a formation energy of −2.728 eV per atom and 10.5 Å³ per atom, and is listed with 18 atoms in its primitive cell. On its own mesh of k-points, that structure's gap is 0.2 eV in r²SCAN+U (a full calculation may find another magnetic order, and a gap that differs by about 1 eV).", "Occupations of the d shells' natural orbitals, out of 1 for each spin, with U = 1 eV on V: V1, majority 0.98, 0.93, 0.31, 0.18, 0.17 and minority 0.23, 0.16, 0.10, 0.07, 0.05; V2, majority 0.98, 0.93, 0.31, 0.21, 0.17 and minority 0.23, 0.15, 0.10, 0.07, 0.05; V3, majority 0.97, 0.37, 0.35, 0.33, 0.27 and minority 0.26, 0.24, 0.15, 0.14, 0.09; V4, majority 0.93, 0.88, 0.29, 0.24, 0.23 and minority 0.22, 0.19, 0.11, 0.08, 0.07.", "The electrons with a U may settle in several states, and this is the lowest that a search found in this cell.", "Any gap is under 0.05 eV, as the valence and conduction bands touch or nearly do.", "The crystal comes out as a metal with its U, which suits insulators: a U favours moments, and an order of charges or orbitals that would open a gap can be missed."]}, "run_times": {"relaxation_and_ground_state": ["The learned potential PET-OMat, first guess at the structure, which DFT may not use (18 atoms): 11 s on 4 vCPUs (Intel Xeon).", "r²SCAN+U single point, 44 runs: from 6 s (18 atoms, 48 k-points, spin-polarised) to 1.7 min (36 atoms, 240 k-points, spin-polarised) on 16 vCPUs, summing to 17 min.", "r²SCAN+U single point, 2 runs (18 atoms, 36 k-points, spin-polarised, light settings): 13 to 14 s each on 4 vCPUs (AMD EPYC).", "r²SCAN+U search for the lowest filling of the orbitals, 2 runs (18 atoms, 18 k-points, spin-polarised, light settings): 19 to 76 s each on 4 vCPUs (AMD EPYC).", "r²SCAN+U relaxation, 6 runs (spin-polarised): from 42 s (18 atoms, 245 k-points, 2 steps) to 2.5 min (18 atoms, 245 k-points, 7 steps) on 16 vCPUs, summing to 7.7 min.", "r²SCAN+U single point with band energies, 5 runs (18 atoms, 480 k-points, spin-polarised): from 30 s (bands at 23 k-points) to 79 s (bands at 594 k-points) on 16 vCPUs (AMD EPYC), summing to 3.9 min.", "Together these used 7.8 vCPU-hours."]}}